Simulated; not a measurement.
{"material": "Ag(001) on Pd₂Si(10−11) (Fe₂P structure)", "family": "metal films on silicides and a germanide", "design": {"metal": "Ag(001)", "substrate": "Pd2Si(10-11)"}, "interface": "Ag(001) on Pd₂Si(10−11) (Fe₂P structure)", "metal_structure": "fcc", "model": "A clean film on a clean face, at 0 K. It is strained to a common cell with at least six of its atoms to a layer, and never to a smaller one or a multiple of that, even where the two lattices match, so it usually meets the face at many different sites. The work of adhesion is the work to part them, or twice the metal's surface energy if that is less. The contact angle follows from it by the Young–Dupré equation.", "method": "r²SCAN+rVV10 with PAW at 450 eV, in the DFT code. The learned potential PET-MAD searched for the face's reconstruction and the film's placing, and DFT relaxed the lowest that it found, with the ceramic's lower half held and the film's outer layers rigid. There is no dipole correction. Each material's crystal and surface energy, and an insulator's band edges, were calculated once beforehand, and aren't among this design's timed runs.", "check_against_measurements": {"summary": "No measurement of wetting was found for these crystals, so the values are unchecked. On insulating oxides and halides, the same method's changes were 0.73 J/m² off, against 0.84 for predicting none.", "properties": {}}, "work_of_adhesion_J_per_m2": 2.08, "work_to_part_J_per_m2": 2.08, "work_to_part_before_sides_relax_J_per_m2": 2.28, "work_to_part_by_PET_MAD_J_per_m2": 1.7, "given_back_as_sides_relax_J_per_m2": {"film": 0.12, "ceramic": 0.07}, "contact_angle_degrees": 53, "metal_surface_energy_J_per_m2": 1.29, "ceramic_surface_energy_mean_of_both_faces_J_per_m2": 1.93, "first_layer_above_highest_ceramic_atom_angstrom": 1.74, "first_layer_to_nearest_ceramic_atom": {"Ag–Pd": {"least_angstrom": 2.59, "mean_angstrom": 2.76, "film_atoms": 10, "film_atoms_near_the_least": 9, "near_means_within_angstrom": 0.35}, "Ag–Si": {"least_angstrom": 2.59, "mean_angstrom": 2.96, "film_atoms": 10, "film_atoms_near_the_least": 6, "near_means_within_angstrom": 0.35}}, "in_the_top_angstrom_of_a_cell_of_the_bare_face": "2 Pd and 2 Si", "area_angstrom2": 85.1, "film_principal_strains": [0.0224, 0.0026], "angle_as_laid_between_film_shortest_in_plane_bond_and_face_shortest_repeat_degrees": 27.0, "k_mesh": [4, 2, 1], "crystals": ["Pd₂Si is indexed in P-62m, with a = 6.460 Å, c = 3.479 Å, as DFT relaxed it. It started from the Crystallography Open Database's entry 9017376, which PET-MAD relaxed first."], "structure_relaxed_by_PET_MAD": {"cell_angstrom": [[2.844, 5.801, 0.0], [-11.831, 5.801, 0.0], [0.0, 0.0, 27.112]], "elements": ["Pd", "Pd", "Pd", "Pd", "Pd", "Pd", "Si", "Si", "Pd", "Pd", "Si", "Si", "Si", "Si", "Pd", "Pd", "Pd", "Pd", "Pd", "Pd", "Pd", "Pd", "Pd", "Pd", "Si", "Si", "Pd", "Pd", "Si", "Si", "Si", "Si", "Pd", "Pd", "Pd", "Pd", "Pd", "Pd", "Pd", "Pd", "Pd", "Pd", "Si", "Si", "Pd", "Pd", "Si", "Si", "Si", "Si", "Pd", "Pd", "Pd", "Pd", "Ag", "Ag", "Ag", "Ag", "Ag", "Ag", "Ag", "Ag", "Ag", "Ag", "Ag", "Ag", "Ag", "Ag", "Ag", "Ag", "Ag", "Ag", "Ag", "Ag", "Ag", "Ag", "Ag", "Ag", "Ag", "Ag", "Ag", "Ag", "Ag", "Ag", "Ag", "Ag", "Ag", "Ag", "Ag", "Ag", "Ag", "Ag", "Ag", "Ag"], "positions_angstrom": [[-0.403, 5.443, 5.5], [-7.74, 5.443, 5.5], [-2.739, 7.077, 5.825], [-10.076, 7.077, 5.825], [-1.003, 1.415, 6.166], [-5.497, 7.215, 6.166], [0.307, 3.374, 6.376], [-4.186, 9.175, 6.376], [-2.171, 3.888, 6.878], [-6.664, 9.688, 6.878], [-3.288, 1.673, 6.707], [-7.781, 7.474, 6.707], [-4.084, 5.615, 7.255], [-11.421, 5.615, 7.255], [-4.877, 3.381, 7.457], [-9.37, 9.181, 7.457], [0.723, 5.467, 8.05], [-6.614, 5.467, 8.05], [-1.99, 6.292, 8.306], [-9.328, 6.292, 8.306], [0.163, 2.124, 8.591], [-4.33, 7.925, 8.591], [-2.618, 2.236, 9.062], [-7.111, 8.036, 9.062], [-1.279, 4.225, 9.264], [-8.616, 4.225, 9.264], [-3.852, 4.653, 9.762], [-8.369, 10.551, 9.712], [-4.934, 2.449, 9.788], [-9.437, 8.279, 9.761], [-1.312, 0.621, 10.303], [-5.78, 6.359, 10.228], [0.744, 4.127, 10.552], [-6.597, 4.098, 10.558], [-0.967, 6.289, 10.977], [-8.357, 6.285, 10.933], [-3.665, 7.043, 11.123], [-11.039, 7.151, 11.206], [-1.532, 2.704, 11.828], [-5.986, 8.39, 11.675], [-4.279, 3.037, 12.177], [-8.66, 8.95, 12.024], [-2.859, 4.949, 12.159], [-10.301, 5.118, 12.208], [1.866, 5.566, 12.764], [-5.501, 5.49, 12.765], [0.815, 3.209, 12.858], [-3.784, 8.904, 12.853], [-0.121, 7.147, 13.331], [-7.33, 7.04, 13.146], [-0.794, 4.852, 13.433], [-8.239, 4.745, 13.284], [-2.885, 6.866, 13.673], [-9.719, 7.074, 13.638], [-10.878, 11.706, 15.473], [-10.8, 8.867, 15.443], [-8.058, 11.543, 15.543], [-13.732, 11.548, 15.819], [-10.839, 14.528, 15.237], [-16.624, 14.543, 15.354], [-16.663, 11.683, 15.45], [-13.682, 14.639, 15.31], [-19.568, 14.609, 15.084], [-16.74, 17.579, 15.602], [-9.386, 13.11, 17.499], [-9.334, 10.172, 17.54], [-9.31, 7.345, 17.472], [-12.271, 13.17, 17.532], [-12.23, 10.144, 17.58], [-15.3, 16.032, 17.491], [-15.245, 13.171, 17.513], [-15.279, 10.173, 17.556], [-18.234, 15.995, 17.44], [-18.156, 13.181, 17.512], [-10.824, 11.667, 19.574], [-10.779, 8.767, 19.574], [-7.89, 11.667, 19.574], [-13.759, 11.667, 19.574], [-10.87, 14.567, 19.574], [-16.74, 14.567, 19.574], [-16.694, 11.667, 19.574], [-13.805, 14.567, 19.574], [-19.675, 14.567, 19.574], [-16.785, 17.468, 19.574], [-9.38, 13.117, 21.612], [-9.334, 10.217, 21.612], [-9.289, 7.317, 21.612], [-12.315, 13.117, 21.612], [-12.269, 10.217, 21.612], [-15.295, 16.018, 21.612], [-15.25, 13.117, 21.612], [-15.204, 10.217, 21.612], [-18.23, 16.018, 21.612], [-18.184, 13.117, 21.612]]}, "structure_relaxed_by_DFT": {"cell_angstrom": [[2.844, 5.801, 0.0], [-11.831, 5.801, 0.0], [0.0, 0.0, 27.112]], "elements": ["Pd", "Pd", "Pd", "Pd", "Pd", "Pd", "Si", "Si", "Pd", "Pd", "Si", "Si", "Si", "Si", "Pd", "Pd", "Pd", "Pd", "Pd", "Pd", "Pd", "Pd", "Pd", "Pd", "Si", "Si", "Pd", "Pd", "Si", "Si", "Si", "Si", "Pd", "Pd", "Pd", "Pd", "Pd", "Pd", "Pd", "Pd", "Pd", "Pd", "Si", "Si", "Pd", "Pd", "Si", "Si", "Si", "Si", "Pd", "Pd", "Pd", "Pd", "Ag", "Ag", "Ag", "Ag", "Ag", "Ag", "Ag", "Ag", "Ag", "Ag", "Ag", "Ag", "Ag", "Ag", "Ag", "Ag", "Ag", "Ag", "Ag", "Ag", "Ag", "Ag", "Ag", "Ag", "Ag", "Ag", "Ag", "Ag", "Ag", "Ag", "Ag", "Ag", "Ag", "Ag", "Ag", "Ag", "Ag", "Ag", "Ag", "Ag"], "positions_angstrom": [[-0.403, 5.443, 5.5], [-7.74, 5.443, 5.5], [-2.739, 7.077, 5.825], [-10.076, 7.077, 5.825], [-1.003, 1.415, 6.166], [-5.497, 7.215, 6.166], [0.307, 3.374, 6.376], [-4.186, 9.175, 6.376], [-2.171, 3.888, 6.878], [-6.664, 9.688, 6.878], [-3.288, 1.673, 6.707], [-7.781, 7.474, 6.707], [-4.084, 5.615, 7.255], [-11.421, 5.615, 7.255], [-4.877, 3.381, 7.457], [-9.37, 9.181, 7.457], [0.723, 5.467, 8.05], [-6.614, 5.467, 8.05], [-1.99, 6.292, 8.306], [-9.328, 6.292, 8.306], [0.163, 2.124, 8.591], [-4.33, 7.925, 8.591], [-2.618, 2.236, 9.062], [-7.111, 8.036, 9.062], [-1.279, 4.225, 9.264], [-8.616, 4.225, 9.264], [-3.841, 4.654, 9.769], [-8.362, 10.553, 9.714], [-4.928, 2.454, 9.774], [-9.431, 8.287, 9.744], [-1.29, 0.626, 10.271], [-5.762, 6.358, 10.207], [0.753, 4.137, 10.517], [-6.592, 4.097, 10.527], [-0.954, 6.295, 10.965], [-8.349, 6.28, 10.926], [-3.65, 7.048, 11.103], [-11.028, 7.169, 11.184], [-1.539, 2.755, 11.768], [-5.987, 8.368, 11.676], [-4.303, 3.043, 12.17], [-8.679, 8.947, 12.007], [-2.892, 4.965, 12.172], [-10.336, 5.129, 12.178], [1.831, 5.597, 12.678], [-5.564, 5.522, 12.706], [0.785, 3.238, 12.82], [-3.809, 8.938, 12.82], [-0.092, 7.167, 13.261], [-7.387, 7.049, 13.112], [-0.813, 4.888, 13.41], [-8.297, 4.746, 13.282], [-2.948, 6.892, 13.651], [-9.757, 7.091, 13.618], [-10.865, 11.732, 15.406], [-10.82, 8.897, 15.393], [-8.049, 11.517, 15.497], [-13.731, 11.575, 15.76], [-10.872, 14.561, 15.191], [-16.657, 14.525, 15.314], [-16.674, 11.663, 15.399], [-13.713, 14.629, 15.278], [-19.595, 14.593, 15.066], [-16.743, 17.58, 15.562], [-9.387, 13.123, 17.389], [-9.348, 10.184, 17.453], [-9.317, 7.358, 17.376], [-12.269, 13.182, 17.435], [-12.234, 10.158, 17.48], [-15.293, 16.02, 17.398], [-15.255, 13.167, 17.417], [-15.265, 10.177, 17.459], [-18.232, 15.979, 17.355], [-18.156, 13.172, 17.426], [-10.821, 11.668, 19.424], [-10.776, 8.768, 19.424], [-7.886, 11.668, 19.424], [-13.756, 11.668, 19.424], [-10.866, 14.569, 19.424], [-16.736, 14.569, 19.424], [-16.691, 11.668, 19.424], [-13.801, 14.569, 19.424], [-19.671, 14.569, 19.424], [-16.782, 17.469, 19.424], [-9.376, 13.118, 21.462], [-9.331, 10.218, 21.462], [-9.285, 7.318, 21.462], [-12.311, 13.118, 21.462], [-12.266, 10.218, 21.462], [-15.292, 16.019, 21.462], [-15.246, 13.118, 21.462], [-15.2, 10.218, 21.462], [-18.226, 16.019, 21.462], [-18.181, 13.118, 21.462]]}, "run_times": ["search of a film's placings with PET-MAD (94 atoms): 80 s on 16 vCPUs (AMD EPYC).", "r²SCAN+rVV10 relaxation of a slab, 5 runs (40 to 94 atoms): 71 to 410 s each on 16 vCPUs (AMD EPYC, Intel Xeon)."]}